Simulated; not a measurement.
{"material": "CuS on 3C-SiC(001)", "family": "contacts to silicon carbide", "design": {"semiconductor": "3C-SiC", "face": "(001)", "contact": "CuS"}, "name": "CuS on 3C-SiC(001)", "semiconductor": "3C-SiC", "semiconductor_face": "(001)", "contact": "CuS", "contact_structure": "relaxed from COD 9009723", "contact_space_group": "P6_3/mmc", "spin": "none, so any magnetic order is left out", "terminating_element": null, "segregated_element": null, "method": "Periodic cells of alternating semiconductor and contact, each with two interfaces and its own orientation of the contact, which takes the strain. The learned potential PET-MAD chose each cell's endings and arrangement. Our DFT code then relaxed all but the semiconductor's middle in r²SCAN (PAW, 480 eV). A barrier joins r²SCAN's Fermi level to the bulk's HSE06 band edges through the electrostatic potential in that middle, with spin–orbit coupling in the valence edge. It and the interface energy are means of the cell's two interfaces. The interface energy is against the bulk semiconductor and the strained contact, whose strain energy is the learned potential's, at the chemical potentials given, which are in the middle of any range that is left free, and against the pure element for any added atoms. That with no reservoir has each cell at the potentials that favour it least, of those that the two crystals allow. A relaxation has settled once its forces are under 0.12 eV/Å and the next step promises under 0.03 eV, or once they are under 0.35 eV/Å and two steps have gained under 0.03 eV.", "check_against_measurements": {"summary": "This method failed its comparison with measurements on such contacts. Against 8 published barriers of cleanly laid or reacted contacts on bare 6H-SiC, it was 0.39 eV off (root mean square), and 0.18 eV too high on average. Seven more, on oxygen-covered 3C-SiC, were 0.71 eV too low. Over all 15, the difference between two contacts was 0.51 eV off, which is worse than the 0.41 eV of predicting none, and had the right sign in only 12 of 23 pairs that differ by 0.2 eV or more. Most compounds, and interface energies, are unchecked. The calculated gaps are 0.11 to 0.14 eV under the measured ones in Hara's thesis (Kyoto University). So these values are this method's, and aren't known to be a real contact's.", "properties": {}}, "notes": ["with one cell, the barrier is that of the arrangement found, and another search could give a different one", "every interface is clean and at 0 K; the search lets the outer 3 to 4 Å of each crystal mix, which for a reactive metal can take up most or all of the contact, as that may be only 11 Å thick", "the search is short and can miss the lowest arrangement, and the barriers have no image lowering or band bending", "the k-mesh is shifted to leave out the zone's centre, so states at a band's very edge aren't sampled; a negative barrier means that the Fermi level lies in the band, and its size is rough", "VASP supplied the band edges' small steps from the k-mesh to the true extrema, and the spin–orbit shift"], "caution": "Some of these results are doubtful; see the notes after them.", "electron_barrier_eV": -0.16, "hole_barrier_eV": 2.38, "hse06_band_gap_eV": 2.22, "interface_energy_J_per_m2": 0.73, "interface_energy_with_no_reservoir_J_per_m2": 1.35, "values_are": "means over the cells", "cells_without_a_result": 0, "barrier_standard_error_eV": 0.27, "barrier_standard_error_is": "from the 0.27 eV by which such a contact's cells usually scatter", "chemical_potentials_against_the_elements_eV": {"Si": -0.36, "C": -0.36, "Cu": -0.28, "S": -0.28}, "cells": [{"contact_face": "(0001)", "contact_strains_percent": [-2.0, -5.7], "area_angstrom2": 56.9, "formula": "C60Cu28S36Si66", "electron_barrier_eV": -0.16, "hole_barrier_eV": 2.38, "interface_energy_J_per_m2": 0.73, "rough_electron_barriers_at_the_semiconductors_upper_and_lower_faces_from_the_field_in_its_middle_eV": [-0.27, -0.04], "k_mesh": [6, 4, 1], "largest_force_eV_per_angstrom": 0.081, "relaxation_settled": true, "thickest_mixed_layer_angstrom": 0.0, "contact_atoms": 64, "contact_atoms_over_3.6_angstrom_from_the_semiconductors": 52, "structure_from_the_learned_potential": {"lattice_angstrom": [[-6.157, 0.0, 0.0], [-3.079, -9.236, 0.0], [-2.96, -2.318, 43.817]], "species": ["Cu", "Cu", "Cu", "Cu", "Cu", "S", "S", "S", "S", "S", "S", "S", "S", "S", "S", "S", "Si", "Si", "Si", "Si", "Si", "Si", "C", "C", "C", "C", "C", "C", "Si", "Si", "Si", "Si", "Si", "Si", "C", "C", "C", "C", "C", "C", "Si", "Si", "Si", "Si", "Si", "Si", "C", "C", "C", "C", "C", "C", "Si", "Si", "Si", "Si", "Si", "Si", "C", "C", "C", "C", "C", "C", "Si", "Si", "Si", "Si", "Si", "Si", "C", "C", "C", "C", "C", "C", "Si", "Si", "Si", "Si", "Si", "Si", "C", "C", "C", "C", "C", "C", "Si", "Si", "Si", "Si", "Si", "Si", "C", "C", "C", "C", "C", "C", "Si", "Si", "Si", "Si", "Si", "Si", "C", "C", "C", "C", "C", "C", "Si", "Si", "Si", "Si", "Si", "Si", "C", "C", "C", "C", "C", "C", "Si", "Si", "Si", "Si", "Si", "Si", "C", "C", "C", "C", "C", "C", "Si", "Si", "Si", "Si", "Si", "Si", "S", "S", "S", "S", "S", "Cu", "Cu", "Cu", "Cu", "Cu", "Cu", "Cu", "Cu", "S", "S", "Cu", "Cu", "Cu", "Cu", "Cu", "S", "S", "S", "S", "S", "S", "S", "S", "S", "S", "S", "S", "S", "Cu", "Cu", "Cu", "Cu", "Cu", "Cu", "Cu", "Cu", "Cu", "Cu", "S", "S", "S", "S", "S"], "cartesian_positions_angstrom": [[-5.589, -8.978, -15.766], [-2.465, -3.447, -15.935], [-5.523, -5.293, -15.977], [-2.47, -7.149, -15.882], [-5.566, -1.585, -15.782], [-1.519, -1.617, -15.187], [-4.561, -7.115, -15.214], [-7.608, -5.285, -15.312], [-4.544, -3.463, -15.263], [-7.679, -8.973, -15.093], [-3.078, -4.617, -11.776], [-3.08, -1.537, -11.774], [-6.154, -4.616, -11.774], [-3.077, -7.692, -11.772], [-6.157, -7.69, -11.772], [-6.156, -1.535, -11.772], [-1.54, -1.536, -10.347], [-7.695, -4.616, -10.346], [-4.617, -7.69, -10.345], [-4.616, -4.614, -10.345], [-4.617, -1.535, -10.344], [-7.695, -7.692, -10.344], [-1.54, -3.075, -9.265], [-4.62, -9.232, -9.267], [-4.62, -3.075, -9.264], [-4.618, 0.003, -9.264], [-7.698, -6.154, -9.263], [-4.619, -6.153, -9.263], [-3.08, -9.232, -8.165], [-3.079, -3.078, -8.163], [-6.158, -3.077, -8.162], [-6.158, -9.232, -8.164], [-6.158, -6.155, -8.162], [-3.08, -6.154, -8.162], [-6.158, -1.536, -7.087], [-3.079, -4.616, -7.084], [-3.079, -1.537, -7.087], [-6.158, -4.617, -7.084], [-6.157, -7.695, -7.084], [-3.08, -7.695, -7.084], [-1.54, -1.539, -5.987], [-4.618, -4.615, -5.985], [-7.697, -7.695, -5.986], [-1.54, -4.615, -5.984], [-4.618, -7.696, -5.984], [-4.618, -1.539, -5.987], [-1.54, -3.076, -4.903], [-1.54, -0.001, -4.905], [-4.618, -3.076, -4.904], [-4.618, -0.001, -4.905], [-7.697, -6.156, -4.905], [-4.618, -6.155, -4.905], [-6.157, -6.157, -3.81], [-6.157, -3.079, -3.81], [-3.079, -6.157, -3.81], [-3.079, -3.079, -3.81], [-3.079, 0.0, -3.81], [0.0, 0.0, -3.81], [-6.157, -4.618, -2.721], [-6.157, -1.539, -2.721], [-3.079, -4.618, -2.721], [-3.079, -1.539, -2.721], [-6.157, -7.696, -2.721], [-3.079, -7.696, -2.721], [-4.618, -7.696, -1.633], [-4.618, -4.618, -1.633], [-7.696, -7.696, -1.633], [-1.539, -4.618, -1.633], [-1.539, -1.539, -1.633], [-4.618, -1.539, -1.633], [-4.618, -6.157, -0.544], [-4.618, -3.079, -0.544], [-7.696, -6.157, -0.544], [-1.539, -3.079, -0.544], [-1.539, 0.0, -0.544], [-4.618, 0.0, -0.544], [-3.079, -9.236, 0.544], [-3.079, -6.157, 0.544], [-6.157, -9.236, 0.544], [-6.157, -6.157, 0.544], [-6.157, -3.079, 0.544], [-3.079, -3.079, 0.544], [-3.079, -7.696, 1.633], [-3.079, -4.618, 1.633], [-6.157, -7.696, 1.633], [-6.157, -4.618, 1.633], [-6.157, -1.539, 1.633], [-3.079, -1.539, 1.633], [-4.618, -1.539, 2.721], [-7.696, -7.696, 2.721], [-1.539, -1.539, 2.721], [-4.618, -7.696, 2.721], [-4.618, -4.618, 2.721], [-1.539, -4.618, 2.721], [-7.696, -9.236, 3.81], [-7.696, -6.157, 3.81], [-4.618, -9.236, 3.81], [-4.618, -6.157, 3.81], [-4.618, -3.079, 3.81], [-1.539, -3.079, 3.81], [-3.079, -3.081, 4.888], [-6.156, -9.244, 4.897], [-6.156, -3.081, 4.889], [-3.079, -9.245, 4.896], [-3.078, -6.155, 4.896], [-6.157, -6.154, 4.896], [-3.076, -7.7, 5.984], [-6.157, -7.698, 5.984], [-3.078, -1.559, 5.996], [-3.077, -4.604, 5.993], [-6.158, -4.606, 5.994], [-6.157, -1.559, 5.996], [-4.616, -7.697, 7.053], [-7.695, -7.706, 7.054], [-4.617, -1.567, 7.073], [-4.616, -4.605, 7.072], [-1.538, -1.571, 7.075], [-1.539, -4.597, 7.073], [-1.535, -0.022, 8.128], [-7.697, -6.143, 8.13], [-4.616, -0.027, 8.146], [-4.617, -6.143, 8.151], [-4.617, -3.088, 8.231], [-1.541, -3.087, 8.251], [-3.06, -0.022, 9.19], [-0.011, -0.019, 9.195], [-6.175, -6.149, 9.194], [-3.061, -6.147, 9.2], [-3.099, -3.09, 9.341], [-6.136, -3.086, 9.339], [-3.076, -7.702, 10.226], [-6.16, -7.705, 10.217], [-3.086, -1.508, 10.41], [-6.136, -1.499, 10.415], [-6.147, -4.665, 10.419], [-3.095, -4.666, 10.436], [-7.694, -7.971, 11.238], [-4.622, -7.442, 11.219], [-1.535, -1.5, 11.43], [-7.693, -4.685, 11.452], [-4.599, -1.062, 11.477], [-4.63, -5.133, 11.478], [-7.633, -6.437, 12.791], [-4.667, -8.97, 12.763], [-1.452, -3.078, 12.875], [-4.623, -1.489, 13.558], [-4.627, -4.742, 13.604], [-3.389, -6.568, 14.202], [-8.951, -8.985, 14.186], [-7.363, -7.191, 15.028], [-3.251, -3.065, 14.444], [-4.164, -0.213, 15.896], [-5.298, -5.809, 15.488], [-5.114, -8.312, 14.935], [-9.298, -8.036, 16.416], [-2.155, -3.984, 16.177], [-5.195, -1.609, 17.41], [-3.249, -5.549, 17.288], [-6.332, -3.437, 16.983], [-3.052, -2.172, 16.98], [0.144, 0.004, 18.983], [-6.282, -7.416, 17.298], [-2.03, -0.085, 16.911], [-5.414, -5.364, 17.61], [-4.659, -8.178, 19.999], [-7.596, -4.898, 20.28], [-4.419, -3.062, 20.304], [-1.307, -2.746, 20.366], [-4.365, -0.831, 20.372], [-8.291, -7.216, 18.218], [-4.446, -7.731, 21.996], [-7.495, -5.601, 22.2], [-4.407, -3.785, 22.191], [-1.316, -2.173, 22.309], [-4.424, -0.3, 22.347], [-5.361, -5.843, 22.868], [-2.386, -3.886, 23.311], [-5.436, -2.113, 23.34], [-2.299, -0.212, 23.144], [-8.558, -7.547, 22.896], [-3.279, -5.753, 24.871], [-6.453, -3.909, 25.268], [-3.383, -2.1, 25.099], [-0.256, -0.223, 25.06], [-6.341, -7.642, 24.97], [-5.39, -5.753, 25.191], [-2.403, -3.934, 25.606], [-5.466, -2.056, 25.628], [-2.349, -0.267, 25.469], [-8.455, -7.608, 25.252]]}, "structure_relaxed_in_r2scan": {"lattice_angstrom": [[-6.157, 0.0, 0.0], [-3.079, -9.236, 0.0], [-4.673, -2.491, 44.115]], "species": ["Cu", "Cu", "Cu", "Cu", "Cu", "S", "S", "S", "S", "S", "S", "S", "S", "S", "S", "S", "Si", "Si", "Si", "Si", "Si", "Si", "C", "C", "C", "C", "C", "C", "Si", "Si", "Si", "Si", "Si", "Si", "C", "C", "C", "C", "C", "C", "Si", "Si", "Si", "Si", "Si", "Si", "C", "C", "C", "C", "C", "C", "Si", "Si", "Si", "Si", "Si", "Si", "C", "C", "C", "C", "C", "C", "Si", "Si", "Si", "Si", "Si", "Si", "C", "C", "C", "C", "C", "C", "Si", "Si", "Si", "Si", "Si", "Si", "C", "C", "C", "C", "C", "C", "Si", "Si", "Si", "Si", "Si", "Si", "C", "C", "C", "C", "C", "C", "Si", "Si", "Si", "Si", "Si", "Si", "C", "C", "C", "C", "C", "C", "Si", "Si", "Si", "Si", "Si", "Si", "C", "C", "C", "C", "C", "C", "Si", "Si", "Si", "Si", "Si", "Si", "C", "C", "C", "C", "C", "C", "Si", "Si", "Si", "Si", "Si", "Si", "S", "S", "S", "S", "S", "Cu", "Cu", "Cu", "Cu", "Cu", "Cu", "Cu", "Cu", "S", "S", "Cu", "Cu", "Cu", "Cu", "Cu", "S", "S", "S", "S", "S", "S", "S", "S", "S", "S", "S", "S", "S", "Cu", "Cu", "Cu", "Cu", "Cu", "Cu", "Cu", "Cu", "Cu", "Cu", "S", "S", "S", "S", "S"], "cartesian_positions_angstrom": [[-5.609, -9.196, -15.525], [-2.762, -3.143, -15.428], [-5.886, -5.261, -15.429], [-2.682, -7.016, -15.639], [-5.2, -1.687, -15.355], [-1.218, -1.648, -15.71], [-4.828, -7.132, -15.552], [-7.964, -5.06, -15.924], [-4.689, -3.649, -14.694], [-7.722, -8.834, -15.452], [-3.077, -4.623, -11.767], [-3.079, -1.544, -11.78], [-6.169, -4.621, -11.764], [-3.081, -7.701, -11.78], [-6.16, -7.698, -11.78], [-6.159, -1.546, -11.779], [-1.541, -1.543, -10.361], [-7.702, -4.624, -10.347], [-4.62, -7.698, -10.363], [-4.621, -4.621, -10.359], [-4.62, -1.543, -10.363], [-7.699, -7.699, -10.362], [-1.542, -3.079, -9.257], [-4.62, -9.238, -9.264], [-4.62, -3.08, -9.262], [-4.619, -0.003, -9.264], [-7.699, -6.165, -9.255], [-4.62, -6.161, -9.261], [-3.08, -9.238, -8.172], [-3.081, -3.079, -8.17], [-6.159, -3.08, -8.17], [-6.159, -9.238, -8.172], [-6.158, -6.161, -8.17], [-3.082, -6.162, -8.169], [-6.158, -1.54, -7.08], [-3.08, -4.62, -7.08], [-3.08, -1.54, -7.079], [-6.158, -4.62, -7.08], [-6.158, -7.7, -7.078], [-3.08, -7.7, -7.078], [-1.54, -1.54, -5.991], [-4.619, -4.619, -5.991], [-7.697, -7.698, -5.99], [-1.54, -4.619, -5.991], [-4.619, -7.699, -5.99], [-4.619, -1.54, -5.99], [-1.54, -3.079, -4.898], [-1.54, -0.001, -4.898], [-4.618, -3.079, -4.898], [-4.618, -0.001, -4.898], [-7.697, -6.158, -4.898], [-4.618, -6.158, -4.898], [-6.157, -6.157, -3.81], [-6.157, -3.079, -3.81], [-3.079, -6.157, -3.81], [-3.079, -3.079, -3.81], [-3.079, 0.0, -3.81], [0.0, 0.0, -3.81], [-6.157, -4.618, -2.721], [-6.157, -1.539, -2.721], [-3.079, -4.618, -2.721], [-3.079, -1.539, -2.721], [-6.157, -7.696, -2.721], [-3.079, -7.696, -2.721], [-4.618, -7.696, -1.633], [-4.618, -4.618, -1.633], [-7.696, -7.696, -1.633], [-1.539, -4.618, -1.633], [-1.539, -1.539, -1.633], [-4.618, -1.539, -1.633], [-4.618, -6.157, -0.544], [-4.618, -3.079, -0.544], [-7.696, -6.157, -0.544], [-1.539, -3.079, -0.544], [-1.539, 0.0, -0.544], [-4.618, 0.0, -0.544], [-3.079, -9.236, 0.544], [-3.079, -6.157, 0.544], [-6.157, -9.236, 0.544], [-6.157, -6.157, 0.544], [-6.157, -3.079, 0.544], [-3.079, -3.079, 0.544], [-3.079, -7.696, 1.633], [-3.079, -4.618, 1.633], [-6.157, -7.696, 1.633], [-6.157, -4.618, 1.633], [-6.157, -1.539, 1.633], [-3.079, -1.539, 1.633], [-4.618, -1.539, 2.721], [-7.696, -7.696, 2.721], [-1.539, -1.539, 2.721], [-4.618, -7.696, 2.721], [-4.618, -4.618, 2.721], [-1.539, -4.618, 2.721], [-7.696, -9.236, 3.81], [-7.696, -6.157, 3.81], [-4.618, -9.236, 3.81], [-4.618, -6.157, 3.81], [-4.618, -3.079, 3.81], [-1.539, -3.079, 3.81], [-3.078, -3.071, 4.89], [-6.155, -9.235, 4.898], [-6.155, -3.072, 4.891], [-3.078, -9.236, 4.899], [-3.077, -6.143, 4.898], [-6.156, -6.144, 4.899], [-3.075, -7.687, 5.98], [-6.154, -7.687, 5.981], [-3.074, -1.545, 5.99], [-3.075, -4.592, 5.99], [-6.153, -4.593, 5.992], [-6.154, -1.547, 5.99], [-4.613, -7.677, 7.06], [-7.692, -7.686, 7.059], [-4.613, -1.543, 7.077], [-4.612, -4.583, 7.08], [-1.535, -1.551, 7.08], [-1.536, -4.576, 7.08], [-1.532, -0.0, 8.125], [-7.692, -6.122, 8.124], [-4.612, -0.003, 8.14], [-4.61, -6.12, 8.143], [-4.609, -3.057, 8.219], [-1.534, -3.06, 8.239], [-3.057, 0.008, 9.202], [-0.006, 0.011, 9.204], [-6.166, -6.119, 9.201], [-3.055, -6.12, 9.208], [-3.09, -3.056, 9.348], [-6.128, -3.05, 9.341], [-3.068, -7.672, 10.224], [-6.151, -7.674, 10.208], [-3.073, -1.472, 10.415], [-6.138, -1.465, 10.408], [-6.138, -4.626, 10.395], [-3.078, -4.636, 10.415], [-7.681, -7.904, 11.244], [-4.616, -7.434, 11.237], [-1.524, -1.42, 11.459], [-7.678, -4.652, 11.444], [-4.605, -1.015, 11.469], [-4.618, -5.087, 11.47], [-7.573, -6.372, 12.799], [-4.661, -8.912, 12.825], [-1.478, -3.034, 12.861], [-4.804, -1.417, 13.56], [-4.59, -4.746, 13.557], [-2.885, -6.095, 14.581], [-8.969, -8.654, 14.28], [-7.614, -7.513, 16.021], [-3.324, -2.968, 14.36], [-3.582, -0.344, 15.038], [-6.01, -5.736, 15.026], [-4.412, -7.545, 15.835], [-9.149, -9.38, 16.663], [-2.228, -4.084, 16.061], [-5.307, -2.032, 17.548], [-3.068, -5.846, 17.158], [-6.383, -3.8, 16.907], [-3.255, -2.212, 16.774], [0.284, -0.256, 19.178], [-5.951, -7.661, 18.33], [-2.214, -0.184, 16.742], [-5.345, -5.794, 17.147], [-4.673, -8.512, 19.933], [-7.748, -4.999, 20.149], [-4.492, -3.494, 20.401], [-1.17, -2.832, 20.387], [-4.225, -1.123, 20.38], [-8.194, -7.566, 18.199], [-4.548, -7.871, 21.925], [-7.66, -5.776, 22.052], [-4.432, -3.971, 22.321], [-1.295, -2.359, 22.345], [-4.37, -0.515, 22.311], [-5.529, -5.991, 22.767], [-2.374, -4.13, 23.342], [-5.446, -2.247, 23.357], [-2.278, -0.356, 23.15], [-8.62, -7.788, 22.785], [-3.325, -5.93, 25.297], [-6.287, -4.08, 26.124], [-3.28, -2.118, 26.306], [-0.172, -0.208, 26.257], [-6.352, -7.717, 25.892], [-5.479, -5.857, 24.998], [-2.3, -4.011, 25.535], [-5.343, -2.14, 25.504], [-2.213, -0.37, 25.327], [-8.432, -7.815, 25.028]]}}], "notes_on_the_results": {"notes": ["at electron barriers under 0.02 eV the Fermi level is inside r²SCAN's own conduction band, whose electrons may hold the barrier up", "the search could add or remove atoms at the chemical potentials given, as if from a reservoir, and the interface energy includes what that gained; had the two crystals been their only source, with pure elements left over, the same cells would give 1.35 J/m², or less if those elements reacted in turn"]}, "run_times": ["structure search with the learned potential PET-MAD (190 atoms): 1,002 s on 16 vCPUs (AMD EPYC).", "r²SCAN relaxation in our DFT code (190 atoms): 1,553 s on 16 vCPUs (Intel Xeon).", "r²SCAN single point in our DFT code (190 atoms): 1,693 s on 16 vCPUs (Intel Xeon)."]}